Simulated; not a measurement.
{"formula": "MgHfO3", "space_group": "Cmcm", "property": "electronic permittivity and Born charges", "method": {"name": "HSE06 perturbation theory, with the ions held, on the structure from r²SCAN", "program": "dft", "known_error": "In our tests of HSE06 on 19 crystals without moments, the electronic permittivity was typically 2% from the measured one, and at worst 35% too low."}, "notes": ["The indices and the reflectance, at normal incidence, hold well below the gap and above the vibrations, and the polarisability is by Clausius and Mossotti's relation. A single permittivity is a mean over directions, and the single index and the reflectance follow from the mean electronic permittivity. The principal indices are listed lowest first, and the birefringence is their spread.", "Tensors have x along a and y in the plane of a and b, and a Born tensor is that of the atom at its site's listed position, with a row for each direction of the field. An element's sites are numbered in the structure's order.", "The values leave out spin–orbit coupling.", "The remaining notes are on the crystal's structure and ground state.", "The gap in r²SCAN is typically 20 to 30% too narrow, by our tests."], "caution": "Some of these results are doubtful; see the notes after them.", "values": {"electronic_permittivity": 3.8, "refractive_index": 1.95, "principal_refractive_indices": [1.926, 1.955, 1.968], "birefringence": 0.042, "reflectance_below_the_gap": 0.104, "electronic_polarisability_Å3_per_formula_unit": 6.77, "electronic_permittivity_tensor": [[3.87, 0, 0], [0, 3.82, 0], [0, 0, 3.71]], "born_charges_e": [{"site": "Mg1", "mean": 2.17, "tensor": [[1.87, 0, 0], [0, 2.41, 0], [0, 0, 2.24]]}, {"site": "Mg2", "mean": 2.29, "tensor": [[2.39, 0, 0], [0, 2.08, 0], [0, 0, 2.42]]}, {"site": "Hf", "mean": 5.3, "tensor": [[5.45, 0.44, 0.2], [-0.61, 5.41, 0.05], [-0.63, -0.13, 5.05]]}, {"site": "O1", "mean": -2.55, "tensor": [[-1.88, 0, 0], [0, -4.13, 0.05], [0, 0.14, -1.66]]}, {"site": "O2", "mean": -2.49, "tensor": [[-3.86, 0, 0], [0, -1.84, 0.16], [0, 0.21, -1.77]]}, {"site": "O3", "mean": -2.49, "tensor": [[-1.84, -0.18, 0], [0.05, -1.69, 0], [0, 0, -3.95]]}]}, "structure": {"cell": {"a": 7.812, "b": 7.741, "c": 7.769}, "sites": [["Mg", "4c", 0, 0.0193, 0.25], ["Mg", "4c", 0, 0.4533, 0.25], ["Hf", "8d", 0.25, 0.25, 0], ["O", "8e", 0.3366, 0, 0], ["O", "8f", 0, 0.1694, 0.569], ["O", "8g", 0.1671, 0.2296, 0.25]], "relaxed_in": "r²SCAN", "starting_structure": "a guess, made by putting other elements into another crystal's structure, and relaxing or resizing it with learned potentials"}, "ground_state": {"method": "r²SCAN", "program": "dft", "energy_above_hull_meV_per_atom": 201, "magnetic_order": "none"}, "notes_on_the_results": {"notes": ["Those differ slightly, which adds to the error of any difference between the runs, and can by itself fail a check.", "The field's k-mesh was a little too coarse. So HSE06's response is corrected by two thirds of the change that r²SCAN shows from that mesh to a converged one, since HSE06's electronic permittivity changed by about that share in our tests. Uncorrected, the mean electronic permittivity is 3.78.", "The structure's stability wasn't tested in HSE06. In r²SCAN a vibration at Γ is imaginary, at 217i cm⁻¹.", "The remaining notes are on the crystal's structure and ground state.", "Another structure of this formula, one from Alexandria in space group R3c, lies 169 meV per atom below the crystal."]}, "run_times": {"this_property": ["HSE06 single point (20 atoms, 16 k-points): 23 s on 16 vCPUs (Intel Xeon).", "HSE06 DFPT permittivity and Born charges with their ground state (20 atoms, 16 k-points): 11 min on 16 vCPUs (Intel Xeon).", "r²SCAN DFPT permittivity and Born charges with their ground state (20 atoms, 16 k-points): 82 s on 16 vCPUs (Intel Xeon).", "r²SCAN DFPT permittivity and Born charges with their ground state (20 atoms, 36 k-points, further k-points of its own for the field's response): 20 s on 16 vCPUs (Intel Xeon).", "Together these used 3.5 vCPU-hours."]}}